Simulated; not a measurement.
{"formula": "Cu3Ga4", "space_group": "C2/m", "property": "Bader charges", "method": {"name": "r²SCAN, with Bader's analysis of the density", "program": "our DFT code", "known_error": "In our tests on over 100 crystals, our DFT code's and VASP's mean charges of an element differed by 0.01 e in the median, and by about 0.3 e at most, in perchlorates, where our DFT code's match a calculation with all the electrons."}, "notes": ["Sites are numbered by element in the order of the structure's list, and are given only where an element's atoms differ by 0.05 e or more.", "A Bader charge is not an oxidation state: in a salt it's usually smaller, and in an alloy it also counts how the atoms share the space.", "Our own script averages the atoms' charges, and gives any maximum of the density on a bond between two like atoms of a non-metal or metalloid to those atoms.", "Electrons between the atoms, as in an electride, count as an atom's unless the density has a maximum there."], "values": {"mean_charges_e": {"Cu": -0.29, "Ga": 0.22}, "charges_of_unlike_sites_e": {"Ga1": 0.26, "Ga2": 0.17}, "mean_basin_volumes_Å3": {"Cu": 13.5, "Ga": 16.1}}, "structure": {"cell": {"a": 11.749, "b": 3.856, "c": 4.887, "beta": 108.71}, "sites": [["Cu", "2a", 0, 0, 0], ["Cu", "4i", 0.2106, 0, 0.3306], ["Ga", "4i", 0.1714, 0, 0.8051], ["Ga", "4i", 0.4331, 0, 0.6606]], "relaxed_in": "r²SCAN", "starting_structure": "a calculated one from the Alexandria database"}, "ground_state": {"method": "r²SCAN", "program": "our DFT code", "energy_above_hull_meV_per_atom": 54, "magnetic_order": "none"}, "repeats": [{"of": "Bader's analysis", "report": ["The program critic2 divided VASP's r²SCAN density of our DFT code's structure among the atoms by Bader's method.", "Bader charges, in e, as each element's mean: Cu −0.29 and Ga +0.22.", "Where an element's atoms differ, their charges by site are: Ga1 +0.26 and Ga2 +0.18."]}], "run_times": {"this_property": ["Our DFT code, r²SCAN single point with Bader charges (7 atoms, 972 k-points): 18 s on 16 vCPUs (AMD EPYC)."]}}